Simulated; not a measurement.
{"formula": "RbPbPSe4", "space_group": "P2_1/m", "property": "orbital make-up of the electronic states", "method": {"name": "r²SCAN+rVV10, with Löwdin's projections of the states", "program": "our DFT code", "known_error": "In our tests on 61 crystals, our DFT code and VASP agreed within 0.05 eV on a centre and 1 point on a share nine times in ten, but another choice of orbitals often changes a share by 10 to 60% of itself, and typically moves a centre by 0.1 eV, or by 0.3 for an early metal's d and 0.7 for a metal's p."}, "notes": ["Our DFT code projects the states on free atoms' orbitals, made orthogonal by Löwdin's method, and our own script averages over energy, so counts and shares are approximate.", "A shell's centre is the mean energy of the middle 80% of its filled states, over all its element's atoms, and its marks are the means around their 10% and 90% points. Its count includes its share of the bonds, so a formally empty shell has one too.", "Energies are from the valence-band top, and states are counted down to −17 eV. A shell may have gaps between its marks, so its centre is a mean and needn't be a level. Weight in a distant band can pull a mark far out, and the centre too.", "The shares of the highest filled and the lowest empty state are means over any states that are degenerate with them. Those within 0.3 eV can differ, since a flatter band nearby can outweigh that state.", "The rest of the states lies in shells that aren't named, such as most elements' outer s, or in no orbital, as between the atoms. Most metals' empty p shells aren't projected on, so their neighbours' counts and shares take in part of that weight.", "These states are calculated without spin–orbit coupling, which would split Pb 6p, Rb 4p and Se 4p.", "The remaining notes are on the crystal's structure and ground state.", "With spin–orbit coupling a gap in r²SCAN+rVV10 is usually too narrow, so it needn't be nearer the real one than the gap without."], "caution": "The crystal's structure or ground state is in some doubt; see the notes after the results.", "values": {"filled_shells": {"Rb 4p": {"electrons_per_atom": 6.0, "centre_eV": -10.52, "lower_mark_eV": -10.6, "upper_mark_eV": -10.5}, "Pb 6s": {"electrons_per_atom": 2.0, "centre_eV": -6.8, "lower_mark_eV": -8.6, "upper_mark_eV": -1.3}, "Pb 6p": {"electrons_per_atom": 1.5, "centre_eV": null, "lower_mark_eV": null, "upper_mark_eV": -1.2}, "P 3p": {"electrons_per_atom": 2.9, "centre_eV": null, "lower_mark_eV": null, "upper_mark_eV": -4.0}, "Se 4p": {"electrons_per_atom": 4.6, "centre_eV": -1.91, "lower_mark_eV": -5.6, "upper_mark_eV": -0.3}}, "shares_within_0.3_eV_of_the_valence_band_top_percent": {"Se 4p": 91, "Pb 6s": 5, "Pb 6p": 1, "the rest": 2}, "shares_within_0.3_eV_of_the_conduction_band_bottom_percent": {"Se 4p": 47, "Pb 6p": 15, "P 3p": 3, "the rest": 36}, "shares_of_the_highest_filled_state_percent": {"Se 4p": 88, "Pb 6s": 8, "P 3p": 1, "Pb 6p": 1, "the rest": 3}, "shares_of_the_lowest_empty_state_percent": {"Se 4p": 38, "Pb 6p": 28, "P 3p": 3, "the rest": 30}}, "structure": {"cell": {"a": 6.828, "b": 6.986, "c": 9.208, "beta": 108.44}, "sites": [["Rb", "2e", 0.2184, 0.25, 0.4283], ["Pb", "2e", 0.2624, 0.25, 0.9543], ["P", "2e", 0.6965, 0.25, 0.8108], ["Se", "2e", 0.8812, 0.25, 0.0561], ["Se", "2e", 0.8923, 0.25, 0.6615], ["Se", "4f", 0.4906, 0.5015, 0.7645]], "relaxed_in": "r²SCAN+rVV10", "starting_structure": "a calculated one from the Alexandria database"}, "ground_state": {"method": "r²SCAN+rVV10", "program": "our DFT code", "energy_above_hull_meV_per_atom": 0, "magnetic_order": "none"}, "notes_on_the_results": {"notes": ["Part of Pb 6p lies far down, among the s bands, which pull its lower mark down to −11.5 eV, and can pull its centre too, which comes out at −3.15 eV, so neither is given as a value.", "Part of P 3p lies far down, among the s bands, which pull its lower mark down to −12.7 eV, and can pull its centre too, which comes out at −6.49 eV, so neither is given as a value.", "The highest energy at which Rb 4p holds most of the states is −10.44 eV, and the next band begins 1.25 eV above that.", "The remaining notes are on the crystal's structure and ground state.", "Spin–orbit coupling narrows the gap in r²SCAN+rVV10 little, if at all. In our tests on such compounds of Pb, Bi or Po, that gap was typically 20 to 30% narrower than HSE06's, which may itself be too wide."]}, "run_times": {"this_property": ["Our DFT code, r²SCAN+rVV10 single point with density of states (14 atoms, 48 k-points, 504-point k-mesh for the density of states): 97 s on 16 vCPUs (Intel Xeon)."]}}